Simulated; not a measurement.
{"formula": "Y3Fe5O12", "space_group": "Ia-3d", "property": "the elastic constants, and the bulk, shear and Young's moduli", "method": {"name": "small strains, starting from the crystal as relaxed in r²SCAN", "program": "VASP 6.6.1", "run_in": "r²SCAN", "as_run": ["VASP strained the relaxed crystal, in r²SCAN."], "in_general": "The cell is strained slightly along each independent direction, its atoms are relaxed, and the elastic constants are read from the stresses, in the ground state's own method and magnetic order. The moduli are Hill's means for a dense polycrystal at 0 K. They say how a perfect crystal gives at first, and nothing of when it yields or breaks. Our DFT code, VASP or ABINIT gives the forces and stresses, and our own scripts fit the constants to them. Outside our DFT code they also relax the atoms, and they correct VASP's stress for its cutoff."}, "notes": ["VASP strained the relaxed crystal, in r²SCAN."], "structure": {"cell": {"a": 12.414}, "sites": [["Y", "24c", 0.125, 0, 0.25], ["Fe", "16a", 0, 0, 0], ["Fe", "24d", 0.375, 0, 0.25], ["O", "96h", 0.0266, 0.0578, 0.6511]], "relaxed_in": "r²SCAN", "starting_structure": "a measured one from the Crystallography Open Database"}, "values": {"bulk_modulus_in_GPa": 168, "shear_modulus_in_GPa": 76, "Young's_modulus_in_GPa": 198}, "notes_on_the_results": {"notes": ["Elastic constants in GPa (atoms relaxed under strains of about 1%): C₁₁ = 271, C₁₂ = 117, C₄₄ = 75.4.", "A polycrystal, by Hill's mean: bulk modulus 168 GPa, shear modulus 76.0 GPa, Young's modulus 198 GPa, Poisson's ratio 0.30."]}, "run_times": {"this_calculation": ["VASP, r²SCAN single point (80 atoms, 3×3×3 k-mesh, spin-polarised): 1.9 h on 16 vCPUs (AMD EPYC).", "The learned potential PET-OMat, finite-difference Hessian to precondition DFT's relaxation, 3 runs (80 atoms): 9 to 15 s each on 4 vCPUs (Intel Xeon), summing to 39 s.", "VASP, r²SCAN relaxation in a fixed cell for the elastic constants, 3 runs (80 atoms, 3×3×3 k-mesh, spin-polarised): from 4.0 h (2 steps) to 4.6 h (4 steps) on 32 vCPUs, summing to 13 h.", "Together these used 450 vCPU-hours."]}}